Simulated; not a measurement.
{"formula": "Pd9InSn2", "space_group": "P4/mmm", "property": "Mössbauer parameters", "of": {"nucleus": "119Sn"}, "method": {"name": "r²SCAN", "program": "dft", "known_error": "In our tests its isomer shifts missed 27 measured ones by 0.12 mm/s on average, and its splittings were typically a quarter off, and too large for tin(II)."}, "notes": ["The parameters are for atoms at rest. Velocities are for the γ ray of 23.87 keV. The splitting has the sign of eQVzz, for the excited level's tabulated quadrupole moment Q of −132 mb (Stone, IAEA, INDC(NDS)-0833, 2021).", "The isomer shift is against CaSnO₃ or SnO₂, from the density at the nucleus by a straight line that is fitted to the measured shifts of 27 sites. How well it ranks similar crystals hasn't been tested.", "Spin–orbit coupling is left out, which can move the gradients at and beside In and Sn. In our tests it moved some heavy elements' by next to nothing, and Bi's in Bi₂Se₃ by over half."], "structure": {"cell": {"a": 3.999, "c": 12.013}, "sites": [["Pd", "1a", 0, 0, 0], ["Pd", "2e", 0, 0.5, 0.5], ["Pd", "2g", 0, 0, 0.3346], ["Pd", "4i", 0, 0.5, 0.168], ["In", "1c", 0.5, 0.5, 0], ["Sn", "2h", 0.5, 0.5, 0.3321]], "relaxed_in": "r²SCAN", "starting_structure": "a calculated one from the Alexandria database"}, "values": {"sites": {"Sn": {"isomer_shift_mm_per_s": 1.68, "quadrupole_splitting_mm_per_s": 0.02, "Vzz_1e21_V_per_m2": -0.28, "asymmetry": 0, "Vzz_axis": "along c"}}}, "ground_state": {"method": "r²SCAN", "program": "dft", "energy_above_hull_meV_per_atom": 12, "magnetic_order": "none"}, "notes_on_the_results": {"notes": ["By Löwdin's projections, Sn's valence shell holds 1.41 s and 2.46 p electrons, of which the p orbital along the axis of Vzz holds 0.82 electrons, and the two across it 0.82 each on average. These counts move charge from anions to cations, so they compare only between sites with like neighbours, and to about 0.03 electron. In our tests an imbalance of under 0.2 electron followed the gradient poorly. In a few test crystals an s electron was worth about +3.6 mm/s of shift, and a p electron −0.4."]}, "run_times": {"this_property": ["r²SCAN single point with electric field gradients (12 atoms, 968 k-points): 11 s on 16 vCPUs (AMD EPYC).", "r²SCAN single point with electric field gradients (12 atoms, 486 k-points): 20 s on 4 vCPUs (AMD EPYC).", "r²SCAN single point (12 atoms, 486 k-points): 45 s on 4 vCPUs (Intel Xeon).", "Together these used 7.3 vCPU-minutes."]}}